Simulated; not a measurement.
{"formula": "BaCuGe2", "space_group": "Cmcm", "property": "relaxed structure and formation energy", "method": {"name": "r²SCAN", "program": "dft", "known_error": "On alloys and other crystals with few anions or none in our tests, it missed measured formation enthalpies by 0.05 eV per atom and volumes by 1.5% on average. Its competing phases and elements may have used any of our builds. Put on one zero, their energies agreed within 0.13 meV per atom in nine of ten, but about one magnetic run in fifty ended in another state."}, "notes": ["A learned potential took the relaxation's first steps, and DFT finished it. No distortion of lower symmetry was looked for, except any that an order of spins or orbitals brings, so the crystal may be unstable against one.", "The hull is built from a list of measured and predicted phases of these elements, in the same method. Most of those were relaxed by a learned potential and then loosely by DFT, which in a few left the potential's cell as it was.", "In our tests the cohesive energies of 22 transition metals missed by 0.4 eV per atom on average, and a compound carries its elements' errors in proportion.", "The states at the Fermi level are averaged over about 0.1 eV.", "A label such as Ge1 counts that element's sites, in the structure's order.", "The formation energy is relative to bcc Ba, fcc Cu and diamond Ge.", "Our list of phases has no other structure of this formula, so none was compared."], "structure": {"cell": {"a": 4.684, "b": 18.11, "c": 4.285}, "sites": [["Ba", "4c", 0, 0.1077, 0.25], ["Cu", "4c", 0, 0.3191, 0.25], ["Ge", "4c", 0, 0.4606, 0.25], ["Ge", "4c", 0, 0.7495, 0.25]], "relaxed_in": "r²SCAN", "before_relaxation": {"source": "a calculated one from the Alexandria database", "space_group": "Cmcm", "cell": {"a": 4.713, "b": 18.142, "c": 4.37}, "sites": [["Ba", "4c", 0, 0.1077, 0.25], ["Cu", "4c", 0, 0.3195, 0.25], ["Ge", "4c", 0, 0.4603, 0.25], ["Ge", "4c", 0, 0.7489, 0.25]]}}, "values": {"formation_energy_eV_per_atom": -0.42, "energy_above_hull_meV_per_atom": 53, "cohesive_energy_eV_per_atom": 3.84, "band_gap_eV": 0.0, "states_at_fermi_level_per_eV_per_atom": 0.42, "unenhanced_sommerfeld_coefficient_mJ_per_K2_per_mol_of_atoms": 1.0, "density_g_per_cm3": 6.33, "volume_Å3_per_atom": 22.71, "magnetic_order": "none", "dimensions_of_bonding": 3, "is_polar": false, "nearest_neighbours_Å": {"Cu–Ge": 2.48, "Ba–Ge": 3.36}, "neighbours": {"Ba": "10 Ge at 3.36 to 3.55 Å and 4 Cu at 3.44 Å", "Cu": "5 Ge (2 at 2.48, 1 at 2.56 and 2 at 2.66 Å) and 4 Ba at 3.44 Å", "Ge1": "1 Cu at 2.56 Å, 2 Ge at 2.57 Å and 6 Ba (4 at 3.41 and 2 at 3.55 Å)", "Ge2": "4 Cu (2 at 2.48 and 2 at 2.66 Å), 4 Ge at 3.17 Å and 4 Ba (2 at 3.36 and 2 at 3.48 Å)"}, "lowest_mixture_of_other_formulas": [{"formula": "BaGe2", "space_group": "Pnma", "share_of_atoms": 0.75, "formation_energy_eV_per_atom": -0.631, "structure_is_from": "the Materials Project"}, {"formula": "Cu", "share_of_atoms": 0.25}], "energy_above_that_mixture_meV_per_atom": 53}, "notes_on_the_results": {"notes": ["The relaxed crystal is itself among the listed phases, one built by analogy with a form of BaCuSn₂.", "No moments survive from a start with parallel spins."]}, "run_times": {"relaxation_and_ground_state": ["The learned potential PET-MAD, first guess at the structure, which DFT may not use (8 atoms): 12 s on 4 vCPUs (AMD EPYC).", "r²SCAN single point, 4 runs (8 atoms): from 14 s (48 k-points, spin-polarised) to 32 s (512 k-points) on 4 vCPUs (Intel Xeon), summing to 86 s.", "r²SCAN relaxation, 2 runs (8 atoms): 13 s (192 k-points, 6 steps) and 14 s (512 k-points, 4 steps) on 16 vCPUs (Intel Xeon).", "r²SCAN single point with band energies (8 atoms, 280 k-points, bands at 216 k-points): 10 s on 16 vCPUs (Intel Xeon).", "Together these used 16 vCPU-minutes."]}}